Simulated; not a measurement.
{"material": "amorphous SiO₂/largely crystalline HfO₂ with an oxide layer of 50% Ca and 50% Pr", "family": "dipole layers between amorphous silica and largely crystalline hafnia", "design": {"dopant": "Pr", "codopant": "Ca", "share": 50}, "added_cations_1e14_per_cm2": {"Ca": 3.63, "Pr": 3.63}, "method": "Learned potentials made this structure. NEP89 quenched the two films, and PET-MAD relaxed them, and then, with every mass set to 25 u, melted the middle of the stack at 5000 K, held it at 3200 K for 4.5 ps, cooled it to 1400 K in 9 ps and then to 100 K, and relaxed it. r²SCAN in our DFT code at 500 eV (PAW, Γ point, dipole correction) then relaxed it for up to 12 steps, towards 0.12 eV/Å. Atoms tagged 0 stayed where the potentials put them, and those tagged 2 moved as one body. The undoped stacks' and crystalline oxides' values were calculated beforehand in our DFT code, with the same PAW files. A threshold shift is the vacuum step of a blank, which is the same stack with a layer of HfO₂, less this stack's. The learned potential is poor for open 4f shells, so it melted La in place of Pr, and only the DFT relaxation tells the two apart. There Pr is trivalent, with its 4f electrons held in the core, so their levels are left out of the gap.", "check_against_measurements": "This method missed its check: for six elements, differences between mean shifts were 0.32 V off, where 0.25 was allowed and predicting no change gives 0.44. That supports a large change's direction, and not its size. The other quantities are unchecked. No measured shift was compared for Ca. No measured shift was compared for Pr.", "limits": "There is no silicon channel, gate metal or fixed charge, and the layer was put at the interface by hand. The potentials have no explicit long-range electrostatics. PET-MAD's energies favour large dipoles more than r²SCAN's do, so it probably exaggerates differences between layers. The slab's free faces can set its gap. The melt's height is fixed by an assumed volume for each oxide, which the added thickness mostly repeats.", "note": "This is one small glass. Its step scatters from glass to glass by 0.6 to 1.2 V, depending on the layer, so only the mean of many is a prediction. A state's shares are as our DFT code divides it among the atoms, and another division would give other shares.", "caution": "Some of these results are doubtful; see the notes after them.", "zero_of_the_shifts": "The blank only adds HfO₂ to HfO₂, which should shift nothing, yet its vacuum step lies 0.26 ± 0.05 V from that of the stack with no layer, for an unknown cause. So the zero of these shifts is unsure by about that much, and those from the blank were mostly more negative than the measured ones.", "threshold_shift_of_all_cells_V": {"mean": -0.807, "standard_error": 0.086, "cells": 125, "mean_from_the_stack_with_no_layer": -0.549}, "r2SCAN": {"vacuum_step_hafnia_less_silica_eV": -0.099, "slab_gap_eV": 3.671, "highest_filled_state_shares": {"O": 0.94, "Si": 0.0, "Hf": 0.04, "Pr": 0.01, "Ca": 0.01}, "lowest_empty_state_shares": {"O": 0.63, "Si": 0.19, "Hf": 0.01, "Pr": 0.13, "Ca": 0.03}, "threshold_shift_V": -1.723, "largest_force_left_eV_per_angstrom": 0.038, "dopants": {"Ca": {"effective_coordination_number": 5.45, "oxygen_bond_angstrom": 2.348, "share_of_its_oxygens_on_Si": 0.43, "share_of_its_oxygens_on_Hf": 0.76}, "Pr": {"effective_coordination_number": 5.39, "oxygen_bond_angstrom": 2.403, "share_of_its_oxygens_on_Si": 0.67, "share_of_its_oxygens_on_Hf": 0.43}}, "Si_O_Si_bridges": 40, "oxygens_on_one_Si": 16, "O_O_bonds": 0}, "structure_from_the_learned_potentials": {"cell_angstrom": [10.5, 10.5, 29.0], "elements": "O O Si O O O O O O Si Si Si Si O O Si O Si O O O Si Si O O Si O O Si O O O O Si O Si Si O O Si O O O O O O O O Si O O O Si O O O O Si Si Si Si O Si Si O O O O O Si O O Hf O O Hf O Hf Hf O O O Hf Hf O O Hf O Hf O Hf O O O Hf O Hf O O O O O Hf O O O O O O O O O O O O O O O O Hf O O Hf Hf O O O Hf O O Hf Hf O O O Hf O O Hf Hf O Hf Hf Hf O O Pr Ca O O O Ca Ca Pr Pr Pr O Ca O O O O", "tags": "110010010100100011101110111010101001111001101001011001010110000100111010212121212121211122222212111112212222111211112111111211222211222212212122111111111111111111", "positions_angstrom": [[3.235, 2.622, 16.303], [4.308, 8.423, 9.874], [0.344, 5.976, 6.188], [9.718, 9.804, 5.376], [5.295, 1.216, 11.222], [4.152, 6.838, 7.875], [7.251, 0.693, 5.261], [9.732, 6.112, 13.454], [0.529, 8.757, 7.495], [7.241, 9.478, 13.511], [0.458, 9.596, 8.867], [3.5, 6.407, 6.448], [5.65, 5.196, 13.581], [6.832, 5.11, 6.738], [0.654, 3.058, 7.92], [5.507, 4.121, 6.606], [7.007, 0.011, 9.718], [9.096, 8.486, 11.259], [7.458, 5.189, 9.067], [6.113, 8.684, 7.88], [1.948, 2.15, 10.272], [6.211, 4.105, 9.351], [8.568, 5.776, 12.365], [4.323, 5.068, 5.991], [1.405, 9.627, 14.268], [2.972, 8.561, 10.759], [8.297, 0.089, 14.044], [5.189, 3.599, 8.114], [0.715, 2.11, 9.248], [5.562, 2.706, 5.734], [4.362, 5.956, 12.884], [8.28, 10.356, 7.464], [10.278, 2.33, 12.808], [6.818, 10.139, 8.147], [4.544, 0.043, 5.344], [4.522, 0.324, 12.392], [9.121, 3.91, 16.704], [5.74, 10.257, 13.292], [9.649, 9.146, 9.83], [5.759, 1.071, 5.898], [3.595, 9.379, 7.495], [5.48, 3.588, 13.383], [6.927, 2.67, 9.67], [9.48, 6.137, 7.118], [0.136, 3.321, 16.778], [8.721, 3.647, 7.468], [3.735, 7.748, 5.486], [3.458, 9.679, 11.854], [0.486, 8.895, 5.861], [9.86, 2.338, 10.158], [10.297, 8.822, 12.313], [1.92, 6.02, 6.666], [4.563, 8.34, 8.299], [8.828, 4.254, 11.797], [1.916, 9.595, 5.416], [5.277, 4.566, 10.538], [0.292, 7.362, 5.292], [2.748, 6.169, 12.812], [6.809, 1.37, 10.574], [8.717, 0.44, 5.992], [3.476, 9.358, 5.866], [0.119, 4.393, 5.709], [10.071, 3.192, 6.703], [9.246, 2.698, 11.612], [9.642, 1.796, 5.991], [0.574, 0.648, 8.491], [2.519, 7.235, 11.553], [3.452, 1.352, 13.011], [5.46, 5.434, 15.184], [8.234, 5.179, 7.605], [1.725, 9.211, 9.919], [5.866, 0.78, 7.494], [6.675, 5.957, 22.213], [8.782, 5.276, 17.555], [4.926, 7.07, 21.922], [4.637, 3.998, 16.466], [6.674, 4.584, 23.685], [5.194, 4.436, 19.684], [1.428, 3.293, 23.313], [10.3, 0.557, 20.09], [3.177, 4.584, 23.684], [6.598, 0.218, 19.742], [8.426, 8.543, 23.308], [3.122, 1.614, 18.067], [1.429, 9.798, 21.726], [2.003, 6.736, 14.131], [8.421, 4.496, 19.569], [8.025, 8.411, 18.057], [3.175, 5.957, 22.21], [3.175, 9.834, 23.685], [10.176, 0.71, 22.209], [10.176, 4.586, 23.685], [3.176, 2.143, 23.739], [6.676, 7.393, 23.738], [1.423, 9.59, 19.55], [1.427, 4.548, 21.729], [0.344, 7.862, 14.088], [8.798, 0.515, 18.093], [1.355, 0.489, 17.843], [3.906, 7.616, 16.566], [6.733, 5.703, 20.053], [8.424, 4.548, 21.73], [8.426, 3.293, 23.312], [1.7, 8.375, 17.906], [10.176, 2.145, 23.737], [3.175, 7.393, 23.735], [4.926, 1.822, 21.922], [10.176, 7.396, 23.736], [8.463, 2.868, 17.82], [3.061, 8.405, 19.972], [1.645, 5.731, 18.044], [8.424, 9.798, 21.725], [10.06, 8.011, 15.795], [10.226, 8.536, 19.7], [5.233, 7.906, 18.816], [3.135, 0.527, 20.047], [8.425, 7.072, 21.921], [2.076, 4.718, 12.544], [6.852, 3.183, 19.706], [6.777, 1.661, 18.048], [3.251, 5.464, 20.077], [4.288, 10.467, 17.774], [10.384, 1.882, 18.45], [6.676, 0.707, 22.212], [10.045, 3.307, 19.804], [4.747, 2.772, 18.501], [10.175, 9.836, 23.678], [1.427, 8.543, 23.309], [4.926, 9.795, 21.728], [1.427, 1.825, 21.922], [8.58, 9.62, 19.525], [1.29, 4.617, 19.629], [4.927, 4.546, 21.727], [6.677, 2.143, 23.738], [6.676, 9.834, 23.684], [4.926, 8.541, 23.311], [10.098, 5.775, 20.064], [8.426, 1.824, 21.921], [3.176, 0.707, 22.213], [3.214, 7.044, 18.376], [1.426, 7.073, 21.92], [4.732, 9.619, 19.586], [10.175, 5.958, 22.213], [4.927, 3.292, 23.311], [1.818, 2.816, 18.991], [6.808, 0.659, 16.364], [7.123, 2.087, 14.524], [8.558, 9.689, 16.18], [8.701, 3.798, 15.156], [6.306, 3.105, 16.506], [4.76, 5.383, 17.902], [0.34, 4.17, 14.182], [10.215, 7.114, 17.916], [6.151, 7.343, 16.745], [1.177, 0.401, 12.515], [3.684, 3.347, 11.529], [7.904, 1.7, 11.764], [2.662, 9.405, 16.209], [8.806, 6.879, 11.163], [7.73, 9.047, 11.985], [7.057, 5.779, 12.979], [7.068, 8.404, 14.685]]}, "structure_after_r2SCAN": {"cell_angstrom": [10.5, 10.5, 29.0], "elements": "O O Si O O O O O O Si Si Si Si O O Si O Si O O O Si Si O O Si O O Si O O O O Si O Si Si O O Si O O O O O O O O Si O O O Si O O O O Si Si Si Si O Si Si O O O O O Si O O Hf O O Hf O Hf Hf O O O Hf Hf O O Hf O Hf O Hf O O O Hf O Hf O O O O O Hf O O O O O O O O O O O O O O O O Hf O O Hf Hf O O O Hf O O Hf Hf O O O Hf O O Hf Hf O Hf Hf Hf O O Pr Ca O O O Ca Ca Pr Pr Pr O Ca O O O O", "tags": "110010010100100011101110111010101001111001101001011001010110000100111010212121212121211122222212111112212222111211112111111211222211222212212122111111111111111111", "positions_angstrom": [[3.304, 3.051, 16.03], [4.304, 8.422, 9.868], [0.344, 5.976, 6.188], [9.718, 9.804, 5.376], [5.311, 1.354, 11.142], [4.152, 6.838, 7.875], [7.251, 0.693, 5.261], [9.84, 6.256, 13.33], [0.529, 8.757, 7.495], [7.283, 9.669, 13.424], [0.458, 9.596, 8.867], [3.5, 6.407, 6.448], [5.719, 5.445, 13.44], [6.832, 5.11, 6.738], [0.654, 3.058, 7.92], [5.507, 4.121, 6.606], [7.007, 0.054, 9.708], [9.12, 8.587, 11.222], [7.472, 5.23, 9.054], [6.113, 8.684, 7.88], [1.986, 2.162, 10.247], [6.237, 4.129, 9.326], [8.671, 5.891, 12.263], [4.323, 5.068, 5.991], [1.529, 9.753, 14.136], [2.977, 8.646, 10.744], [8.322, 0.324, 13.864], [5.189, 3.599, 8.114], [0.746, 2.103, 9.233], [5.562, 2.706, 5.734], [4.435, 6.207, 12.743], [8.28, 10.356, 7.464], [10.328, 2.445, 12.761], [6.818, 10.139, 8.147], [4.544, 0.043, 5.344], [4.541, 0.448, 12.31], [9.116, 4.344, 16.435], [5.758, 10.396, 13.203], [9.633, 9.217, 9.776], [5.759, 1.071, 5.898], [3.595, 9.379, 7.495], [5.449, 3.833, 13.338], [6.995, 2.702, 9.544], [9.48, 6.137, 7.118], [0.181, 3.87, 16.474], [8.721, 3.647, 7.468], [3.735, 7.748, 5.486], [3.483, 9.815, 11.76], [0.486, 8.895, 5.861], [9.9, 2.34, 10.14], [10.327, 8.983, 12.243], [1.92, 6.02, 6.666], [4.563, 8.34, 8.299], [8.916, 4.37, 11.677], [1.916, 9.595, 5.416], [5.333, 4.584, 10.526], [0.292, 7.362, 5.292], [2.813, 6.296, 12.784], [6.839, 1.456, 10.51], [8.717, 0.44, 5.992], [3.476, 9.358, 5.866], [0.119, 4.393, 5.709], [10.071, 3.192, 6.703], [9.293, 2.803, 11.568], [9.642, 1.796, 5.991], [0.574, 0.648, 8.491], [2.456, 7.377, 11.575], [3.471, 1.469, 12.937], [5.604, 5.802, 15.018], [8.234, 5.179, 7.605], [1.729, 9.262, 9.896], [5.866, 0.78, 7.494], [6.791, 6.465, 21.949], [8.722, 5.722, 17.254], [5.042, 7.578, 21.658], [4.731, 4.386, 16.263], [6.79, 5.092, 23.421], [5.296, 4.919, 19.438], [1.544, 3.801, 23.049], [10.424, 1.06, 19.828], [3.293, 5.092, 23.42], [6.722, 0.691, 19.511], [8.543, 9.052, 23.045], [3.209, 2.077, 17.824], [1.545, 10.307, 21.462], [2.07, 6.783, 14.131], [8.511, 4.954, 19.323], [8.142, 8.827, 17.872], [3.291, 6.465, 21.946], [3.292, 10.342, 23.421], [10.292, 1.218, 21.945], [10.292, 5.095, 23.422], [3.293, 2.651, 23.476], [6.793, 7.901, 23.474], [1.543, 10.082, 19.275], [1.544, 5.056, 21.465], [0.466, 8.011, 13.989], [8.928, 0.942, 17.833], [1.455, 0.979, 17.564], [4.099, 8.077, 16.344], [6.848, 6.181, 19.78], [8.541, 5.056, 21.466], [8.543, 3.801, 23.048], [1.832, 8.874, 17.617], [10.292, 2.653, 23.473], [3.292, 7.901, 23.471], [5.042, 2.33, 21.658], [10.292, 7.904, 23.473], [8.573, 3.288, 17.583], [3.17, 8.907, 19.709], [1.76, 6.214, 17.791], [8.541, 10.306, 21.461], [10.045, 8.25, 15.587], [10.36, 9.031, 19.449], [5.356, 8.377, 18.616], [3.239, 1.032, 19.777], [8.542, 7.581, 21.657], [2.187, 4.832, 12.485], [6.941, 3.649, 19.432], [6.881, 2.068, 17.808], [3.364, 5.958, 19.815], [4.453, 10.979, 17.54], [10.486, 2.359, 18.202], [6.792, 1.216, 21.948], [10.151, 3.791, 19.547], [4.786, 3.287, 18.258], [10.292, 10.344, 23.414], [1.544, 9.052, 23.045], [5.042, 10.303, 21.464], [1.544, 2.333, 21.658], [8.7, 10.086, 19.289], [1.403, 5.105, 19.373], [5.043, 5.054, 21.463], [6.793, 2.651, 23.474], [6.793, 10.342, 23.42], [5.043, 9.049, 23.047], [10.198, 6.257, 19.776], [8.542, 2.332, 21.657], [3.292, 1.216, 21.949], [3.34, 7.532, 18.11], [1.542, 7.581, 21.656], [4.851, 10.094, 19.339], [10.291, 6.467, 21.949], [5.043, 3.8, 23.047], [1.896, 3.316, 18.688], [6.921, 1.01, 16.164], [7.163, 2.368, 14.33], [8.685, 10.048, 15.99], [8.684, 4.079, 14.904], [6.383, 3.455, 16.289], [4.889, 5.838, 17.654], [0.482, 4.342, 14.136], [10.325, 7.551, 17.724], [6.376, 7.604, 16.651], [1.196, 0.539, 12.386], [3.704, 3.424, 11.514], [7.903, 1.865, 11.707], [2.931, 9.864, 15.944], [8.889, 6.987, 11.056], [7.745, 9.138, 11.923], [7.138, 5.926, 12.803], [7.141, 8.638, 14.628]]}, "notes_on_the_results": {"known_limit": "Where our DFT code holds a lanthanide's 4f shell in the core, it uses pslibrary's PAW files with an added f projector. That projector was set by agreement with VASP, so a repeat in VASP isn't wholly independent. "}, "run_times": ["melt and quench of 2 cells with the learned potential PET-MAD, 64 runs (162 atoms): 2,072 to 5,404 s each on 4 vCPUs (AMD EPYC, Intel Xeon).", "r²SCAN relaxation in our DFT code, 126 runs (162 atoms): 146 to 1,388 s each on 16 vCPUs (AMD EPYC, Intel Xeon).", "HSE06 single point in our DFT code, 4 runs (162 atoms): 453 to 1,267 s each on 16 vCPUs (AMD EPYC, Intel Xeon)."]}